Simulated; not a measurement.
{"formula": "BaHI3O9", "space_group": "P2_1/c", "property": "point defect", "of": {"defect": "La on Ba's site"}, "method": {"name": "r²SCAN supercell at one k-point, searched from several starting structures in PBEsol, corrected for its size, and set against HSE06's band edges", "program": "VASP 6.6.1, with our DFT code for the band edges and the permittivity, and pydefect 0.10.1 for the correction"}, "notes": ["Charges from +1 to −3 were calculated, in a supercell of 112 atoms whose images lie 11.2 Å apart. There, at one mean-value k-point, away from Γ, VASP relaxed 21 defect structures with PBEsol, and then, with r²SCAN, the best at each charge that the defect held. A relaxation stops, often at its first step in the second functional, once it is predicted to gain under 4 meV more in the first or 8 meV in the second, and that gain is counted. One that runs out of steps may have up to 50 meV left. The size correction (after Kumagai and Oba) uses a static permittivity of 9.0 to 11.4 by axis.", "The band edges are HSE06's, by our DFT code, 4.7 eV apart. Aligned by the mean electrostatic potential, HSE06's valence-band top lies 0.58 eV below r²SCAN's, and its conduction-band bottom 0.32 eV above r²SCAN's, whose gap is 3.84 eV with the supercell's settings. These values leave out spin–orbit coupling, which narrows the ground state's gap by 0.11 eV. Unless it is said below, a deep level stays put while those edges move, so its depth changes by that edge's shift.", "This La has its usual valence at a charge of +1, so at −1 and −3 the last electrons may be trapped on the host's atoms beside it. Only the nearest neighbours are listed, so longer bonds may be left out.", "The remaining notes are on the crystal's structure and ground state.", "The gap in r²SCAN is typically 20 to 30% too narrow, by our tests.", "With spin–orbit coupling a gap in r²SCAN is usually too narrow, so it needn't be nearer the real one than the gap without."], "caution": "Some of these results are doubtful; see the notes after them.", "structure": {"cell": {"a": 7.793, "b": 8.038, "c": 13.849, "beta": 92.76}, "sites": [["Ba", "4e", 0.1513, 0.2041, 0.001], ["H", "4e", 0.2817, 0.6635, 0.6759], ["I", "4e", 0.0299, 0.5095, 0.2318], ["I", "4e", 0.3219, 0.6696, 0.9667], ["I", "4e", 0.4335, 0.2054, 0.2715], ["O", "4e", 0.0071, 0.1889, 0.6701], ["O", "4e", 0.0527, 0.5469, 0.6526], ["O", "4e", 0.1623, 0.1031, 0.3287], ["O", "4e", 0.1804, 0.5526, 0.0415], ["O", "4e", 0.2329, 0.6277, 0.4874], ["O", "4e", 0.3375, 0.7019, 0.7367], ["O", "4e", 0.3378, 0.1005, 0.8045], ["O", "4e", 0.4031, 0.2152, 0.1421], ["O", "4e", 0.485, 0.1758, 0.4524]], "relaxed_in": "r²SCAN", "starting_structure": "a measured one from the Crystallography Open Database"}, "values": {"stable_charges": null, "transition_levels": null}, "ground_state": {"method": "r²SCAN", "program": "our DFT code", "energy_above_hull_meV_per_atom": 0, "magnetic_order": "none"}, "notes_on_the_results": {"notes": ["The defect's levels aren't settled, since at a charge of −1 a run didn't finish or didn't settle, and at a charge of −3 the whole cell rearranged. Started from the same rearrangement, the perfect supercell gains nothing that matters in PBEsol, so the rearrangement is the defect's own, and reaches too far for this cell.", "The study goes on without counting those runs of the defect, so none of the numbers below is settled. As the Fermi level rises through the gap, the defect's charge goes from +1 to −1, then −3. (+1/−1) lies 3.02 eV above the valence-band top and 1.72 eV below the conduction-band bottom. It takes more than one electron at once (negative U), and there the charge 0 lies 0.51 eV higher. (−1/−3) lies 3.20 eV above the valence-band top and 1.53 eV below the conduction-band bottom. It takes more than one electron at once (negative U), and there the charge −2 lies 0.17 eV higher. A missing state could only deepen the donor level.", "At a charge of +1, it has 10 O at 2.48 to 3.16 Å, where Ba had 11 O at 2.70 to 3.27 Å (of which 1 O is now 3.49 Å away). At a charge of −1, it has 9 O at 2.22 to 3.13 Å, where Ba had 11 O at 2.70 to 3.27 Å (of which 2 O are now 3.12 to 3.66 Å away), and lies 0.3 Å off the site, and one H atom has moved 1.0 Å towards the defect's site. At a charge of −3, it has 10 O at 2.23 to 3.24 Å, where Ba had 11 O at 2.70 to 3.27 Å (of which 1 O is now 3.58 Å away), and lies 0.3 Å off the site, and 2 O atoms have moved 1.0 to 1.2 Å off their sites.", "Formation energy, not settled: 1.11 eV with the Fermi level in mid-gap (−1.26 eV at the valence-band top and −3.04 eV at the conduction-band bottom), with chemical potentials, counted from the elements at 0 K, of −11.47 eV for La and −8.67 eV for Ba, in equilibrium with solid H₂O from the Materials Project, solid Ba(IO₃)₂ from the Materials Project and solid La(IO₃)₃ from the Materials Project. By these energies the crystal can't form from H₂, I₂ and O₂ at 1000 K and 1 bar (−0.71 eV for H, −1.06 eV for I and −1.10 eV for O), so the growth that needs the least of those gases is taken, whether or not it is the best. Where the energy is below zero, the defect would form until it had moved the Fermi level.", "At a charge of −3 the defect can capture a hole from the valence-band top, which frees 3.04 eV. Its luminescence isn't settled, since its levels aren't, so these numbers are only for information. The atoms then move, by 4.8 amu^½ Å in mass-weighted distance, and give 0.88 eV to phonons, so the emission peaks at 2.15 eV. Of that relaxation, 0.14 eV is the correction for the cell's size, mostly for the ions' polarisation beyond it. The motion and its forces are only those within the cell. By the forces that set off that motion, the phonons' mean energy is 75 meV, and so the Huang–Rhys factor is 12. That makes the band 0.61 eV wide at half its height in the cold, and 0.64 eV at 300 K. The two states' parabolas cross 1.3 eV up, which is the classical barrier to capture without light. Any error in HSE06's gap passes into these energies. This capture is at the level (−2/−3), 3.04 eV above the valence-band top and 1.70 eV below the conduction-band bottom. That isn't among the levels above, since the state at a charge of −2 misses being stable by 0.17 eV where it comes nearest. In that state, with one unpaired electron and 82% of the atoms' spin on one I and two O, it has 10 O at 2.26 to 3.20 Å, where Ba had 11 O at 2.70 to 3.27 Å (of which 1 O is now 3.53 Å away), and 2 O atoms have moved 0.9 to 1.0 Å off their sites.", "At a charge of −1 and −3 at least one starting structure didn't settle, or rearranged the whole cell, and is left out. Where La has a partly filled d or f shell, its levels are less sure, since r²SCAN misplaces such a shell.", "The remaining notes are on the crystal's structure and ground state.", "The ground state's band edges weren't searched for again with spin–orbit coupling, so its gap with that may be too wide."], "on_the_method": {"known_error": "Twenty donors' levels were 0.15 eV from measured ones on average, but the seven deeper than 0.1 eV were 0.4 off and the worst 1.4; formation energies were 0.5 eV off for Schottky and Frenkel pairs, nearly all in halides, and a like calculation of neutral oxygen vacancies was 0.8 eV off."}}, "run_times": {"this_property": ["Our DFT code, r²SCAN single point (56 atoms, 12 k-points): 9 s on 16 vCPUs (AMD EPYC).", "Our DFT code, HSE06 single point with band energies (56 atoms, 8 k-points, bands at 2 k-points): 4.8 min on 32 vCPUs (AMD EPYC).", "Our DFT code, r²SCAN single point with band energies (56 atoms, 24 k-points, bands at 4 k-points): 20 s on 16 vCPUs (AMD EPYC).", "Our DFT code, r²SCAN DFPT Γ-point phonons, permittivity and Born charges with their ground state (56 atoms, 12 k-points, further k-points of its own for the field's response): 9.4 min on 16 vCPUs (Intel Xeon).", "pydefect, finite-size charge corrections, 17 runs: 2 s each on 4 vCPUs (Intel Xeon), summing to 34 s.", "Its runs, timed or not, include those on the perfect crystal, and any on an element, but not those behind its hull of competing phases."]}}